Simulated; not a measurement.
{"formula": "Tl2NiF4", "space_group": "I4/mmm", "property": "band gap", "method": {"name": "HSE06, without phonons or spin–orbit coupling, but for the values that name the coupling", "program": "dft", "known_error": "In our tests on 44 magnetic insulators of 3d metals, HSE06 missed the measured gap, mostly an edge of absorption, by 0.7 eV on average, and was usually too wide."}, "notes": ["Whether the gap is direct is judged in the zone of the magnetic cell, which is twice as large as the crystal's primitive cell and folds its bands.", "Excitations within a partly filled d shell can absorb light far below this gap.", "That is with the moments along c, and is only an estimate, since a magnet's band edges may be other states in the two methods.", "The remaining notes are on the crystal's structure and ground state.", "r²SCAN+U can choose the wrong magnetic order, or give one to a crystal that really has none."], "values": {"band_gap_eV": 4.5, "gap_type": "indirect", "least_direct_gap_eV": 4.56, "band_gap_with_spin_orbit_eV": 4.32, "sizes_of_the_largest_moments_within_atomic_spheres_μB": {"Ni": 1.74}}, "structure": {"cell": {"a": 4.046, "c": 14.078}, "sites": [["Tl", "4e", 0, 0, 0.3515], ["Ni", "2a", 0, 0, 0], ["F", "4c", 0, 0.5, 0], ["F", "4e", 0, 0, 0.141]], "relaxed_in": "r²SCAN+U (U = 2.4 eV on Ni)", "starting_structure": "a calculated one from the Materials Project"}, "ground_state": {"method": "r²SCAN+U", "program": "dft", "energy_above_hull_meV_per_atom": 0, "band_gap_eV": 3.74, "band_gap_with_spin_orbit_eV": 3.56, "magnetic_order": "antiferromagnetic"}, "notes_on_the_results": {"notes": ["The gap with spin–orbit coupling is HSE06's, less the 0.18 eV that the coupling takes from the gap in r²SCAN+U on this structure."]}, "run_times": {"this_property": ["HSE06 single point with band energies (14 atoms, 36 k-points, bands at 5 k-points, spin-polarised): 45 s on 16 vCPUs (Intel Xeon)."]}}